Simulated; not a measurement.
{"formula": "Ga2SiSe", "space_group": "I-42d", "property": "surface energy and band edges", "of": {"face": "(1 0 1)", "termination": "half a plane of Ga, with Se at 0.64 Å beneath it as cut"}, "method": {"name": "r²SCAN on a slab, with HSE06 for the band edges that are marked so", "program": "dft", "known_error": "In our tests on ten faces, ionisation energies were on average 0.4 eV off in HSE06 and 0.8 in r²SCAN, and up to 1.1 and 1.7 too low (MgO), and seven faces' affinities 0.3 and 0.4 eV off on average, and up to 0.9 and 1.2; the surface energy is untested."}, "notes": ["The band edges are the crystal's own, and leave out the face's states in the gap.", "The cut leaves half of one plane on each side, and a face that ends in a whole plane can have very different values.", "The cut breaks 8.2 Ga–Se (2.56 Å) and 2.7 Ga–Si (2.38 Å) bonds per nm², for the two new faces together.", "The slab is bare and stoichiometric. A learned potential (PET-OMat) chose its cut and starting positions, from which r²SCAN relaxed it, with its middle held. A reconstruction may have been missed.", "The remaining notes are on the crystal's structure and ground state.", "The gap in r²SCAN is typically 20 to 30% too narrow, by our tests."], "caution": "Some of these results are doubtful; see the notes after them.", "values": {"surface_energy_J_per_m2": 0.79, "ionisation_energy_eV": 4.98, "electron_affinity_eV": 3.6, "ionisation_energy_hse06_eV": 5.13, "electron_affinity_hse06_eV": 3.38, "gap_at_face_eV": 1.12, "empty_surface_states_below_conduction_bottom_eV": 0.26, "tensile_surface_stress_averaged_over_directions_N_per_m": 1.0, "outer_atoms_move_out_from_slab_middle_A": {"Ga": -0.74}}, "structure": {"cell": {"a": 5.679, "c": 11.481}, "sites": [["Ga", "8d", 0.2233, 0.25, 0.125], ["Si", "4a", 0, 0, 0], ["Se", "4b", 0, 0, 0.5]], "relaxed_in": "r²SCAN", "starting_structure": "a calculated one from the Alexandria database", "slab": {"atoms": 64, "thickness_A": 20.4, "surface_cell": {"a": 5.68, "b": 12.81, "gamma": 90.0}}}, "ground_state": {"method": "r²SCAN", "program": "dft", "energy_above_hull_meV_per_atom": 37, "magnetic_order": "none"}, "notes_on_the_results": {"notes": ["Relaxing forms new Si–Se bonds of 2.34 Å.", "It moves Se atoms by up to 1.5 Å, so the values are of a face that has rearranged, and may no longer end as it was cut.", "Another cut of this face, which the learned potential puts about as low or lower, wasn't calculated to the end or failed a check."]}, "run_times": {"this_property": ["The learned potential PET-OMat, first guess at the structure, which DFT may not use (8 atoms): 8 s on 4 vCPUs (Intel Xeon).", "The learned potential PET-OMat, screening and relaxations of candidate slabs, 3 runs (at most 128 atoms): from 78 s (1 face) to 4.7 min (13 faces) on 16 vCPUs (AMD EPYC), summing to 7.4 min.", "r²SCAN relaxation in a fixed cell (24 atoms, 9 k-points, cell with vacuum, 6 steps): 54 s on 4 vCPUs (Intel Xeon 6975P-C).", "r²SCAN single point, 3 runs: from 8 s (8 atoms, 54 k-points) to 87 s (8 atoms, 1,040 k-points) on 4 vCPUs (AMD EPYC), summing to 2.2 min.", "r²SCAN relaxation in a fixed cell, 5 runs (cell with vacuum): from 16 s (24 atoms, 9 k-points, 6 steps) to 53 s (64 atoms, 6 k-points, 5 steps) on 16 vCPUs (AMD EPYC), summing to 2.8 min.", "r²SCAN single point, 9 runs: from 17 s (40 atoms, 9 k-points, cell with vacuum) to 2.7 min (64 atoms, 50 k-points, cell with vacuum) on 16 vCPUs (AMD EPYC), summing to 7.8 min.", "r²SCAN single point, 8 runs: from 10 s (8 atoms, 60 k-points) to 38 s (24 atoms, 16 k-points, cell with vacuum) on 4 vCPUs (AMD EPYC), summing to 2.8 min.", "r²SCAN single point with band energies, 3 runs (cell with vacuum): from 45 s (32 atoms, 16 k-points, bands at 28 k-points) to 1.8 min (64 atoms, 8 k-points, bands at 18 k-points) on 16 vCPUs (AMD EPYC), summing to 3.3 min.", "r²SCAN single point with band energies (8 atoms, 75 k-points, bands at 1 k-point): 7 s on 4 vCPUs (AMD EPYC).", "HSE06 single point with band energies (8 atoms, 75 k-points, bands at 2 k-points): 19 s on 16 vCPUs (AMD EPYC).", "HSE06 single point, 3 runs (cell with vacuum): from 29 s (24 atoms, 4 k-points) to 93 s (48 atoms, 3 k-points) on 16 vCPUs (AMD EPYC), summing to 2.8 min.", "Together these used 6.9 vCPU-hours.", "These runs were for 5 cuts of its faces together."]}}